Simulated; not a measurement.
{"title": "SF₄ breaking its S–F bond, on bare anatase TiO₂(001)", "sort": "an etchant's dissociation", "process": "chemical etching, by neutral molecules or atoms in a vacuum, with no ions, light or solvent", "equation": "the surface + SF₄(g) → F (on 1 Ti) + SF₃ (on 1 O), with the surface's Ti91–O101 parted", "notation": "A star marks an atom that is bound to the rest of the solid, a dot a dangling bond, and (g) one molecule or atom in the gas.", "surface": "bare anatase TiO₂(001).", "molecules": ["SF₄, sulfur tetrafluoride"], "series": [{"series": "A molecule breaks one of its bonds on a bare surface (the surface: bare anatase TiO₂(001))", "what_changes": "the etchant", "here": "SF₄"}, {"series": "A molecule breaks one of its bonds on a bare surface (the etchant: SF₄)", "what_changes": "the surface and its site", "here": "bare anatase TiO₂(001)"}], "method": {"slab": "The slab was cut from the bulk crystal, with 4 trilayers, of which the lowest 2 are held. Its back is bare and relaxed. For this record DFT relaxed all but the 54 held atoms of the slab's 108 (Ti₃₆O₇₂), in a periodic cell of 11.33 by 11.33 Å at 90° (1.28 nm²) that is 25 Å high.", "dft": "Plane-wave PAW DFT, with a cutoff of 570 eV (around which the plane waves fade out), a 2×2 mesh of k-points shifted from Γ by 0.5 and 0.5 of a step, Gaussian smearing of 0.01 eV and a dipole correction. Each gas is one molecule in a box, at the same cutoff. Structures were converged on r²SCAN+rVV10's own forces, to 0.03 eV/Å unless a doubt says otherwise, by our optimiser, in which a learned potential only chooses the next point. Each energy is then a single point with a search for lower electronic states, magnetic ones included. The values in HSE06-D3(BJ), rev-vdW-DF2, RPBE and ωB97M-V are such single points on r²SCAN+rVV10's structures, and not those methods' own minima or saddles. RPBE has no dispersion term, so can put a state that dispersion binds, as it does a large adsorbed molecule, far too high.", "search": "Paths were searched with the potential PET-MAD (PET-MAD-S 1.6, learned from r²SCAN without spin), with D3(BJ) added. From 4 choices of reacting atoms it relaxed 80 poses with the bonds half made, tried to climb from 16 of them to saddles, and drove the bonds from 10 other starts, and found 10 paths, repeats included. One of the lowest paths was then tried in DFT. A lower path, or another reaction altogether, may exist. Any barrier between the gas and the path's start wasn't searched for in DFT. Beside those counts, a second search from 40 new starts, with another learned potential, offered DFT no further path. The lowest product was sought from poses of the whole gas, and then by 646 relaxations in another learned potential, with the fragments set down at random sites or as in like cases' products. DFT relaxed 6 of the forms that those searches gave. The times that are listed leave out those searches' runs on the potentials.", "zero_point_terms": "They are harmonic, from the vibrations of 12 atoms at and around the reacting bonds, with all the others held."}, "known_errors": ["This sort of step hasn't been checked against measurements. Where 17 saddles from the same search were set against experiments, mostly for small molecules on silicon and metals, r²SCAN+rVV10's energy from the gas was off by 0.38 eV on average (70% of their mean size), and too low in 16.", "In a random 44 steps with a whole barrier, a harder search from another seed moved that by a mean 0.04 eV (3%), and lowered no highest saddle by over 0.05 eV, but in two it found only a barrier 0.3 or 0.5 eV (5 or 48%) higher. Of eight with a partial or stray path, it lowered one by 1.05 eV (75% of those barriers' mean). Of 11 with no barrier, it gave a saddle in one. ", "Energies are electronic ones, extrapolated to no smearing, with no zero-point, thermal or entropy terms and no spin–orbit coupling. They hold for this slab and coverage, and the slab's size wasn't varied for this case."], "doubts": ["This slab is the plain cut, which leaves out any reconstruction of the real clean face. An adsorbate can open its strained Ti–O–Ti bridges."], "reacting_bonds": {"mechanism_searched": "One S–F bond parts. The halves were drawn towards open atoms of the surface, but are free to end anywhere, or to part further.", "site_and_mechanism": "with F drawn to Ti and S to O", "bonds_to_break": ["F112–S109"], "pairs_that_the_search_drew_together": ["Ti91–F112", "O101–S109"]}, "outcome": "No barrier was found along this path. DFT followed it downhill to the reacted state. It starts 0.22 eV below the reactants apart, with the gas's nearest atom 3.3 Å from one of the surface's. The lowest product found with no other bond of the gas parted is F (on 1 Ti) + SF₃ (on 1 O and 2 Ti). At another site the product's fragments didn't hold, but parted further as DFT relaxed them, for a reaction energy of -4.69 eV in r²SCAN+rVV10. Off the path, one of the potential's adsorbed complexes fell in DFT to 2 F (each on 1 Ti) + SF₂ (on 1 O), for a lower reaction energy, of -4.69 eV in r²SCAN+rVV10, which includes any change in the surface's own bonds.", "values": [{"quantity": "barrier from the path's start to its end", "definition": "No saddle was found, in r²SCAN+rVV10. The other methods didn't test that.", "eV": {"r²SCAN+rVV10": 0.0}}, {"quantity": "reaction energy", "definition": "The energy of the path's end less that of the reactants apart. It's negative where the step releases energy. The product is the minimum in which this path ends, and may not be the lowest.", "eV": {"r²SCAN+rVV10": -2.49, "HSE06-D3(BJ)": -2.51, "rev-vdW-DF2": -2.16, "RPBE": -1.47, "ωB97M-V": -2.38}, "agreement": "The slab's 4 methods with dispersion agree on the sign, and span 0.35 eV, or 14% of r²SCAN+rVV10's value. RPBE, without dispersion, has the same sign as r²SCAN+rVV10.", "zero_point_term_to_add_eV": {"r²SCAN+rVV10": 0.03}}, {"quantity": "reaction energy to the lowest product found", "definition": "The energy of the same bond's splitting, to the lowest product of a separate search over sites and conformers, which a learned potential proposed and DFT relaxed. No path to that product was calculated. This case's series take this value. In it S109 is bonded to O104, F111, F113 and F112; F110 is bonded to Ti91. The lowest product also has Ti91–O101 parted, which its energy includes.", "eV": {"r²SCAN+rVV10": -4.08, "HSE06-D3(BJ)": -4.15, "rev-vdW-DF2": -3.6, "RPBE": -2.81, "ωB97M-V": -4.07}, "agreement": "The slab's 4 methods with dispersion agree on the sign, and span 0.55 eV, or 13% of r²SCAN+rVV10's value. RPBE, without dispersion, has the same sign as r²SCAN+rVV10."}], "states": {"about": "All of these are r²SCAN+rVV10's, unless a key names another method. An atom's number is its place in the cell, and a bonded neighbour is any atom within about 1.3 times the sum of the covalent radii, which at a saddle can be a mere contact. Energies count from the surface before the step, with any arriving gas far away. A slab's gap and edges are those of the whole thin slab at its k-points, surface states and underside included, so they aren't the material's own. Those points omit Γ, so they can overstate even the slab's gap, and serve only to compare states. Where a molecule has no bound empty level, its LUMO is a state of its box. The dipole is the whole cell's, and is positive where its positive end is on top.", "in_order": [{"state": "the surface before the step", "is": "a minimum", "bonded_neighbours_Å": {"Ti91": "O100 1.74, O73 1.92, O88 1.94, O82 1.94, O101 2.19", "O101": "Ti92 1.74, Ti91 2.19"}, "bader_charges_e": {"Ti91": 2.29, "O101": -1.1}, "gap_eV": {"r²SCAN+rVV10": 2.63, "HSE06-D3(BJ)": 3.79}, "band_edges_from_the_vacuum_eV": {"r²SCAN+rVV10": {"highest_filled": -6.86, "lowest_empty": -4.22}, "HSE06-D3(BJ)": {"highest_filled": -7.54, "lowest_empty": -3.76}}, "dipole_e_Å": -0.01}, {"state": "the arriving gas", "is": "a molecule of SF₄", "lengths_Å": {"F112–S109": 1.66}, "bonded_neighbours_Å": {"S109": "F110 1.56, F111 1.56, F113 1.66, F112 1.66", "F112": "S109 1.66"}, "bader_charges_e": {"S109": 2.69, "F112": -0.66}, "homo_lumo_gap_eV": {"r²SCAN+rVV10": 5.69, "HSE06-D3(BJ)": 7.04}}, {"state": "the path's start", "is": "no minimum, but the point from which DFT's free relaxation began, as the potential's search placed it", "energy_eV": -0.22, "lengths_Å": {"F112–S109": 1.68, "Ti91–F112": 3.36, "O101–S109": 3.44}}, {"state": "the path's end", "is": "a minimum", "energy_eV": -2.49, "lengths_Å": {"F112–S109": 2.57, "Ti91–F112": 1.79, "O101–S109": 1.68}, "bonded_neighbours_Å": {"Ti91": "O100 1.76, O88 1.93, O82 1.94, O73 2.05, F112 1.79", "O101": "S109 1.68, Ti92 1.81", "S109": "F110 1.56, F113 1.60, F111 1.72, O101 1.68", "F112": "Ti91 1.79"}, "bader_charges_e": {"Ti91": 2.34, "O101": -1.12, "S109": 2.56, "F112": -0.65, "sum over the atoms from the gas": -0.11}, "gap_eV": {"r²SCAN+rVV10": 2.5, "HSE06-D3(BJ)": 3.63}, "dipole_e_Å": -0.59, "other_bonds_since_the_reactants": "Ti91–O101 parted"}]}, "structures": {"about": "Positions in Å of the reacting groups and the atoms that hold them, with the vacuum along +z. The minima and saddles are r²SCAN+rVV10's. The slab is periodic in its plane, so two bonded atoms may be printed a cell apart.", "the path's start": "O73 11.33 1.75 11.68; O82 13.22 2.03 13.24; O88 9.45 2.03 13.24; Ti91 11.34 1.78 13.61; Ti92 11.33 5.58 13.60; O100 11.33 0.12 14.13; O101 11.33 3.95 14.20; S109 10.85 3.09 17.49; F110 12.12 3.62 18.21; F111 10.28 2.12 18.58; F112 11.78 1.80 16.95; F113 10.00 4.31 18.22", "the path's end": "O73 11.33 1.67 11.67; O82 13.17 1.92 13.24; O88 9.51 1.96 13.29; Ti91 11.34 1.50 13.72; Ti92 11.30 6.08 13.70; O100 11.31 -0.18 14.22; O101 11.10 5.07 15.19; S109 9.85 4.22 15.93; F110 10.67 4.29 17.26; F111 8.61 3.48 16.87; F112 11.48 2.34 15.29; F113 9.01 5.58 16.09"}, "run_times": ["search for the step's paths with the learned potential PET-MAD and D3(BJ) (113 atoms): 747 s on 16 vCPUs (Intel Xeon).", "starts for a second search with the learned potential PET-MAD and D3(BJ) (113 atoms): 557 s on 8 vCPUs (AMD EPYC).", "searches for saddles and their ends with a learned potential, and not DFT (113 atoms): 198 s on one shared H100.", "r²SCAN+rVV10 relaxation, with the learned potential PET-MAD choosing the steps, 8 runs (108 to 113 atoms): 135 to 3,206 s each on 16 vCPUs (AMD EPYC 9755, Intel Xeon, Intel Xeon Platinum 8488C).", "r²SCAN+rVV10 single point, with a search for lower electronic states, 10 runs (108 to 113 atoms): 262 to 827 s each on 16 vCPUs (AMD EPYC, AMD EPYC 9755, Intel Xeon, Intel Xeon 6975P-C).", "r²SCAN+rVV10 relaxation of a molecule in the DFT code, with the learned potential PET-MAD choosing the steps (5 atoms): 26 s on 8 vCPUs (AMD EPYC).", "r²SCAN+rVV10 single point of a molecule in the DFT code, with a search for lower electronic states (5 atoms): 24 s on 8 vCPUs (AMD EPYC).", "r²SCAN+rVV10 search for saddles and their ends in the DFT code, with the learned potential PET-MAD choosing the steps (113 atoms): 843 s on 16 vCPUs (AMD EPYC).", "rev-vdW-DF2 single point, with a search for lower electronic states, 3 runs (108 to 113 atoms): 167 to 284 s each on 16 vCPUs (AMD EPYC 9755, Intel Xeon, Intel Xeon 6975P-C).", "RPBE single point, with a search for lower electronic states, 3 runs (108 to 113 atoms): 90 to 272 s each on 16 vCPUs (AMD EPYC, AMD EPYC 9755, Intel Xeon).", "HSE06-D3(BJ) single point, with a search for lower electronic states, 2 runs (108 to 113 atoms): 35 to 37 s each on one H100.", "ωB97M-V single point, with a search for lower electronic states, 3 runs (108 to 113 atoms): 85 to 112 s each on one H100.", "rev-vdW-DF2 single point of a molecule in the DFT code, with a search for lower electronic states (5 atoms): 17 s on 8 vCPUs (AMD EPYC).", "RPBE single point of a molecule in the DFT code, with a search for lower electronic states (5 atoms): 8 s on 8 vCPUs (AMD EPYC).", "HSE06-D3(BJ) single point of a molecule in the DFT code, with a search for lower electronic states (5 atoms): 17 s on 8 vCPUs (AMD EPYC).", "ωB97M-V single point of a molecule in the DFT code, with a search for lower electronic states (5 atoms): 55 s on 8 vCPUs (AMD EPYC).", "HSE06-D3(BJ) single point, with a search for lower electronic states (113 atoms): 2,863 s on 16 vCPUs (AMD EPYC 9755).", "r²SCAN+rVV10 force constants by finite differences in the DFT code, 2 runs (108 to 113 atoms): 757 to 2,134 s each on 16 vCPUs (AMD EPYC, Intel Xeon 6975P-C).", "r²SCAN+rVV10 force constants by finite differences in the DFT code (5 atoms): 89 s on 8 vCPUs (AMD EPYC)."]}